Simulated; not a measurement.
{"subject": "Diffusion of one Ag adatom on bare TaC(100)", "series": ["Adatoms on bare TaC(100), in which the adatom changes", "Ag adatoms on bare faces of compounds and semiconductors, in which the substrate changes"], "substrate": "The cell has Ta₃₆C₃₆ and one adatom, in 9.45 × 9.45 Å at 90°, and is 22.2 Å high. The slab was cut from the bulk crystal, with 4 atomic layers. The lowest 2 are held at the bulk's places. Its lattice constants are r²SCAN+rVV10's. The clean slab was relaxed in each semilocal method, also from one random shake, which found nothing lower by over 0.02 eV.", "method": {"r²SCAN+rVV10": "Plane-wave PAW in the DFT code, with a cutoff of 450 eV (the middle of a smooth one), 4 × 4 k-points shifted off Γ, Gaussian smearing of 0.15 eV extrapolated to zero, and a dipole correction. Sites and saddles were run without spin, unless a test of each found a lower magnetic state. Each site and saddle is converged to 0.03 eV/Å on DFT's own forces, and each saddle's DFT curvature along its path is negative or nearly zero, unless a doubt says otherwise. Forces had an SCF tolerance of 1e-6 eV an atom, which is looser than the default. Each energy had the default, and the program's search for lower electronic states.", "rev-vdW-DF2": "Converged in the same way in the same cell, with a cutoff of 420 eV. Its points began at r²SCAN+rVV10's, and it had no search of its own for other sites or paths.", "RPBE": "Converged in the same way in the same cell, with a cutoff of 420 eV. r²SCAN+rVV10's points didn't give its barriers, so it had a search of its own, from those paths.", "search": "The learned potential PET-MAD-S v1.6.0, corrected to this case's 15 r²SCAN+rVV10 points, proposed the structures. From 6 unlike places it found 1 site and traced 1 path between sites. Exchange with the surface's atoms isn't covered. Every energy here is DFT's, but which sites a saddle joins, and the stability of each point in other directions, rest on that corrected potential.", "left_out": "The energies have no zero-point or thermal part, and no spin–orbit coupling. The cell is neutral, and the surface has no defects but those named."}, "known_errors": ["Against 87 measured barriers on flat faces, mostly of metals, r²SCAN+rVV10's median error is 26% (0.08 eV), more often too high than too low, which misses our mark of 20%. Between cases that share an adatom or a substrate and differ by over 0.1 eV, it has the right order in 169 of 186 pairs, with a mean error of 47% of the mean difference. The measurements have errors too, and those of different laboratories sometimes differ severalfold. Only 9 of them aren't on metals (Ge(001), Si(001), TiO2(110), graphene), and there the median error is 31% (0.09 eV), or 26% in PBEsol.", "Against 26 measured adsorption energies of metal atoms, nearly all on metals, r²SCAN+rVV10's median error is 26% (0.53 eV; always guessing the measured median gives 15%), and it binds too strongly in 21. That misses our mark of 10%.", "A harder search from other starts, begun on another potential, was made for 19 random cases of this sort (4 slower ones, on the less symmetric faces above all, had not ended, and may do worse). It changed 1 of 18 barriers by over 0.03 eV (+0.12 eV), and 3 more had a value in only one of the searches. Rearranged structures are only met by chance, and it met one over 0.1 eV below the usual search's lowest in 4 of those cases. In one its lowest site was 0.1 eV (3%) lower.", "Thicker or wider slabs of this sort weren't tried with an adatom."], "meanings": "An adsorption energy is from the clean slab and the free atom, and is negative where the atom binds. A barrier for hopping is the highest saddle on the lowest route that was found from the adatom's lowest site to a copy of it, less that site's energy. A structure counts as rearranged, and not as a site, if an atom of the slab has left its place, or if the adatom lies over 2 Å below where it would touch the slab from above (by covalent radii).", "energies_eV": {"barrier for hopping, in the easiest direction": {"r²SCAN+rVV10": 0.069, "rev-vdW-DF2": 0.075, "RPBE": 0.032}, "adsorption energy": {"r²SCAN+rVV10": -1.809, "rev-vdW-DF2": -1.719, "RPBE": -1.157}}, "agreement_between_methods": ["The barrier for hopping spans 0.043 eV among these 3 methods, or 73% of their mean size.", "The adsorption energy spans 0.652 eV among these 3 methods, or 42% of their mean size.", "They agree on the sign of each energy that more than one of them gives."], "rates_per_second": {"about": "At 25, 100, 250 and 400 °C, for crossing one copy of that saddle from the site that its barrier counts from, by transition-state theory with no tunnelling or recrossing. Every method takes r²SCAN+rVV10's prefactors, which treat the adatom alone, on a held slab, as a quantum harmonic oscillator. The prefactors haven't been checked against measurements, and an error of 0.1 eV in a barrier changes a rate 49-fold at 25 °C and 5.6-fold at 400 °C.", "hopping, in the easiest direction": {"prefactor": "6.4e11, 6.4e11, 6.4e11, 6.4e11 (from vibrations of 0.5, 1.4 and 3.1 THz at the site, and 1.1 and 3.3 THz across the saddle)", "note": "The barrier is under 3 kT from 25 °C in r²SCAN+rVV10, rev-vdW-DF2 and RPBE. The motion is then no longer by separate hops, and the rate is only a scale.", "r²SCAN+rVV10": "4.3e10, 7.4e10, 1.4e11, 1.9e11", "rev-vdW-DF2": "3.4e10, 6.2e10, 1.2e11, 1.7e11", "RPBE": "1.8e11, 2.4e11, 3.1e11, 3.7e11", "fastest_over_slowest": "5.3, 3.8, 2.6, 2.1"}}, "routes_in_r²SCAN+rVV10": {"barrier for hopping, in the easiest direction": "Routes of this height span the whole plane. On the corrected potential one of them has 2 moves, of 2.2 and 2.2 Å, and advances by (3.2, 0.0) Å."}, "sites_and_saddles_in_r²SCAN+rVV10": {"lowest site": {"nearest_neighbours_A": "2 C at 2.83, 2 Ta at 2.87", "height_over_the_clean_slab's_outermost_atom_A": 2.28, "most_displaced_atom_of_the_slab": "Ta, by 0.06 Å", "adatom's_Bader_charge_e": -0.22, "adatom's_Hirshfeld_moment_muB": 0.0, "change_in_the_work_function_eV": 0.2, "atoms_around_the_adatom_A": "Ag 0.00 0.00 0.00; C 0.00 1.61 -2.33; C 0.00 -1.61 -2.33; Ta -1.58 0.00 -2.40; Ta 1.58 0.00 -2.40; C -3.15 1.58 -2.28; C -3.15 -1.58 -2.28; C 3.15 1.58 -2.28; C 3.15 -1.58 -2.28"}, "saddle of the hop": {"energy_over_the_lowest_site_eV": 0.069, "nearest_neighbours_A": "1 C at 2.35, 1 Ta at 2.81, 1 Ta at 3.30, 1 Ta at 3.31", "height_over_the_clean_slab's_outermost_atom_A": 2.19, "most_displaced_atom_of_the_slab": "Ta, by 0.07 Å", "adatom's_Bader_charge_e": -0.15, "adatom's_Hirshfeld_moment_muB": 0.0, "change_in_the_work_function_eV": 0.26, "adatom's_rough_share_of_the_motion_along_the_path": 0.98, "atoms_around_the_adatom_A": "Ag 0.00 0.00 0.00; C 0.49 -0.49 -2.24; Ta -1.13 1.13 -2.31; Ta 2.05 1.11 -2.35; Ta -1.11 -2.05 -2.35; C 0.47 2.69 -2.21; C -2.69 -0.47 -2.21; Ta 2.05 -2.05 -2.37"}}, "in_the_other_searches": {"RPBE": {"lowest site": {"nearest_neighbours_A": "2 C at 2.96, 2 Ta at 2.99", "size_of_the_adatom's_moment_muB": 0.0}, "saddle of the easiest hop": {"nearest_neighbours_A": "1 Ta at 2.82", "size_of_the_adatom's_moment_muB": 0.0}}}, "clean_surface": {"work_function_eV": {"r²SCAN+rVV10": 3.59, "rev-vdW-DF2": 3.88, "RPBE": 3.41}, "top_layer's_d_band_centre_from_the_Fermi_level_eV": {"r²SCAN+rVV10": {"Ta": 0.7}}}, "free_atom": {"moment_muB": {"r²SCAN+rVV10": 1.0, "rev-vdW-DF2": 1.0, "RPBE": 1.0}}, "run_times": ["r²SCAN+rVV10 relaxation of a clean slab (72 atoms): 499 s on 16 vCPUs (AMD EPYC).", "search for sites and paths on the learned potential PET-MAD-S v1.6.0 (73 atoms): 53 s on 8 vCPUs (AMD EPYC).", "r²SCAN+rVV10 single points that steer the search in the DFT code, 3 runs (73 atoms): 183 to 332 s each on 16 vCPUs (AMD EPYC, AMD EPYC 9755, Intel Xeon).", "search for sites and paths on the learned potential PET-MAD-S v1.6.0, corrected to the DFT points so far, 6 runs (73 atoms): 64 to 250 s each on 8 vCPUs (AMD EPYC, Intel Xeon).", "r²SCAN+rVV10 points that settle a minimum, and its search for lower states, in the DFT code (73 atoms): 657 s on 16 vCPUs (AMD EPYC).", "r²SCAN+rVV10 points that settle a saddle, and its search for lower states, in the DFT code (73 atoms): 663 s on 16 vCPUs (Intel Xeon).", "r²SCAN+rVV10 single point of a clean slab, with the search for lower states, in the DFT code (72 atoms): 606 s on 16 vCPUs (Intel Xeon).", "r²SCAN+rVV10 states of a free atom in the DFT code (1 atoms): 28 s on 8 vCPUs (AMD EPYC).", "r²SCAN+rVV10 single points for the adatom's vibrations in the DFT code, 2 runs (73 atoms): 480 to 643 s each on 16 vCPUs (AMD EPYC 9755, Intel Xeon 6975P-C).", "rev-vdW-DF2 relaxation of a clean slab, 2 runs (72 atoms): 44 to 298 s each on 16 vCPUs (AMD EPYC).", "rev-vdW-DF2 single point of a clean slab, with the search for lower states, in the DFT code (72 atoms): 289 s on 16 vCPUs (AMD EPYC).", "rev-vdW-DF2 states of a free atom in the DFT code (1 atoms): 23 s on 8 vCPUs (AMD EPYC).", "rev-vdW-DF2 points that settle a minimum, and its search for lower states, in the DFT code (73 atoms): 401 s on 16 vCPUs (Intel Xeon).", "rev-vdW-DF2 points that settle a saddle, and its search for lower states, in the DFT code (73 atoms): 416 s on 16 vCPUs (Intel Xeon).", "RPBE relaxation of a clean slab, 2 runs (72 atoms): 25 to 300 s each on 16 vCPUs (AMD EPYC).", "RPBE single point of a clean slab, with the search for lower states, in the DFT code (72 atoms): 260 s on 16 vCPUs (AMD EPYC).", "RPBE states of a free atom in the DFT code (1 atoms): 10 s on 8 vCPUs (AMD EPYC).", "RPBE points that settle a minimum, and its search for lower states, in the DFT code, 2 runs (73 atoms): 528 to 632 s each on 16 vCPUs (Intel Xeon).", "RPBE points that settle a saddle, and its search for lower states, in the DFT code, 2 runs (73 atoms): 268 to 470 s each on 16 vCPUs (Intel Xeon).", "RPBE single points that steer the search in the DFT code (73 atoms): 227 s on 16 vCPUs (Intel Xeon 6975P-C)."]}